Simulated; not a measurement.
{"formula": "Sc2In", "space_group": "P6_3/mmc", "property": "shifts of the vibrations at Γ with pressure", "method": {"name": "harmonic modes at Γ, from force constants by displacements in r²SCAN, in cells with 2% less and more volume, with the shape and atoms relaxed, in the same magnetic order", "program": "The DFT code, with our own scripts for the modes and their slopes", "known_error": "In our only test on a metal, Sb, the slope was nearly twice the measured one, while in 14 insulators without moments, half of 62 measured slopes, all under 10 cm⁻¹ per GPa, were met within 0.4."}, "notes": ["A Grüneisen parameter is −d ln ν/d ln V, and a slope is that times the frequency over the bulk modulus, both at zero pressure and 0 K.", "In our tests, two codes' Grüneisen parameters differed by up to 0.15 for lines above 170 cm⁻¹, and mostly by up to 0.4 for those from 90 to 150, and none under 90 was compared. For a line near 90 cm⁻¹ that pressure softens fast, they were −5.9 and −4.4.", "In our tests on 20 non-magnetic metals in r²SCAN, 1.5 times the k-points along each axis changed the highest line's Grüneisen parameter by 3% or less in 18, and by 10 and 14% in the other two.", "The k-points can move a metal's low modes far: in our tests a denser mesh raised one by half in one metal, and made a large imaginary one real in another.", "The remaining notes are on the crystal's structure and ground state.", "r²SCAN can give a metal moments that are too large, or that the real one lacks, and can choose the wrong order."], "caution": "Some of these results are doubtful; see the notes after them.", "values": {"highest_mode_slope_cm-1_per_GPa": 4.7, "highest_mode_gruneisen_parameter": 1.42, "least_gruneisen_parameter_of_modes_from_50_cm-1": 0.3, "modes": [{"frequency_cm-1": 71, "symmetry": "B1g", "allowed_in": "neither Raman nor infrared", "gruneisen_parameter": 0.3, "slope_cm-1_per_GPa": 0.3, "kinetic_energy_and_motion": "In 71%, Sc 29%"}, {"frequency_cm-1": 90, "symmetry": "E2g", "allowed_in": "Raman", "gruneisen_parameter": 1.4, "slope_cm-1_per_GPa": 1.8, "kinetic_energy_and_motion": "In 79%, Sc 21%"}, {"frequency_cm-1": 104, "symmetry": "B2u", "allowed_in": "neither Raman nor infrared", "gruneisen_parameter": 2.7, "slope_cm-1_per_GPa": 4.0, "kinetic_energy_and_motion": "Sc 100%"}, {"frequency_cm-1": 135, "symmetry": "A2u", "allowed_in": "infrared", "gruneisen_parameter": 2.0, "slope_cm-1_per_GPa": 3.8, "kinetic_energy_and_motion": "Sc 57%, In 43%"}, {"frequency_cm-1": 161, "symmetry": "E1u", "allowed_in": "infrared", "gruneisen_parameter": 1.9, "slope_cm-1_per_GPa": 4.4, "kinetic_energy_and_motion": "Sc 69%, In 31%"}, {"frequency_cm-1": 164, "symmetry": "E2u", "allowed_in": "neither Raman nor infrared", "gruneisen_parameter": 1.5, "slope_cm-1_per_GPa": 3.5, "kinetic_energy_and_motion": "Sc 100%"}, {"frequency_cm-1": 167, "symmetry": "B1g", "allowed_in": "neither Raman nor infrared", "gruneisen_parameter": 2.2, "slope_cm-1_per_GPa": 5.1, "kinetic_energy_and_motion": "Sc 71%, In 29%"}, {"frequency_cm-1": 200, "symmetry": "A2u", "allowed_in": "infrared", "gruneisen_parameter": 1.14, "slope_cm-1_per_GPa": 3.2, "kinetic_energy_and_motion": "Sc 99%"}, {"frequency_cm-1": 221, "symmetry": "E2g", "allowed_in": "Raman", "gruneisen_parameter": 1.47, "slope_cm-1_per_GPa": 4.6, "kinetic_energy_and_motion": "Sc 79%, In 21%"}, {"frequency_cm-1": 232, "symmetry": "E1u", "allowed_in": "infrared", "gruneisen_parameter": 1.42, "slope_cm-1_per_GPa": 4.7, "kinetic_energy_and_motion": "Sc 88%"}], "bulk_modulus_GPa": 71, "percent_change_of_axes_for_1_percent_of_volume": {"a": 0.31, "c": 0.38}}, "structure": {"cell": {"a": 5.034, "c": 6.296}, "sites": [["Sc", "2a", 0, 0, 0], ["Sc", "2c", "1/3", "2/3", 0.25], ["In", "2d", "1/3", "2/3", 0.75]], "relaxed_in": "r²SCAN", "starting_structure": "a calculated one from the Materials Project"}, "ground_state": {"method": "r²SCAN", "program": "dft", "energy_above_hull_meV_per_atom": 0, "magnetic_order": "ferromagnetic", "kind_of_order_is_decided_in_this_method": false}, "notes_on_the_results": {"notes": ["In frozen waves, with the same functional and other k-points, the mode nearest to the one at 104 cm⁻¹ lies at 90, so that frequency is doubtful.", "If it's really a metal, free electrons largely hide the infrared lines.", "A separate calculation of its harmonic spectrum, by frozen waves, found no imaginary mode at its own wavevectors.", "The remaining notes are on the crystal's structure and ground state.", "The magnetic order is undecided, since the lowest states are too close to rank with confidence."]}, "run_times": {"this_property": ["r²SCAN relaxation in a fixed cell, 5 runs (6 atoms, 800 k-points, spin-polarised, 1 step): 9 to 11 s each on 16 vCPUs (AMD EPYC), summing to 50 s.", "r²SCAN finite-difference Γ-point phonons with their ground state, 3 runs (6 atoms, 800 k-points, spin-polarised): 2.0 to 2.4 min each on 16 vCPUs (AMD EPYC), summing to 6.5 min.", "Together these used 2.0 vCPU-hours."]}}